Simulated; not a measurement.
{"formula": "Cs2HgSe2", "space_group": "Pbam", "property": "the gap, split-off energies, and Rashba and valley splittings of an insulator", "method": {"name": "a study of the band edges with spin–orbit coupling, starting from the crystal as relaxed in r²SCAN+rVV10", "program": "dft", "settings": {"functional": "r2SCAN"}, "run_in": "r²SCAN with spin–orbit coupling", "as_run": ["The DFT code calculated the crystal again in r²SCAN with spin–orbit coupling, self-consistently and with no atom moved."], "in_general": "The DFT code finds the band edges self-consistently with spin–orbit coupling, on the ground state's structure. A Rashba or other linear coefficient is half the slope at which the spins' branches part, from where time reversal joins them. In r²SCAN, split-off energies lie typically 5% under the measurements in Carrier and Wei (arXiv:cond-mat/0403409). One giant Rashba splitting matches Sakano's photoemission (arXiv:1205.3005). The gaps are too narrow. The DFT code gives the levels and spins. Our own scripts take their differences and slopes, and take the crystal field out of a split-off energy by Hopfield's model."}, "notes": ["The DFT code calculated the crystal again in r²SCAN with spin–orbit coupling, self-consistently and with no atom moved.", "The crystal has an inversion, which with time reversal keeps every level twofold, so no band's spins are split."], "values": {"band_gap_with_spin–orbit_coupling_in_r²SCAN_in_eV": 2.22, "split-off_energy_of_the_valence_edge_in_r²SCAN_in_eV": null, "spin_splitting_at_the_valence_edge_in_r²SCAN_in_meV": 0, "linear_coefficient_of_the_valence_edge's_spin_splitting_in_r²SCAN_in_eV_Å": 0, "share_of_Rashba's_pattern_in_the_valence_edge's_spins_in_r²SCAN_in_%": 0, "share_of_the_valence_edge's_spins_on_one_axis_in_r²SCAN_in_%": null, "overall_share_of_the_valence_edge's_spins_on_one_axis_in_r²SCAN_in_%": null, "split-off_energy_of_the_conduction_edge_in_r²SCAN_in_eV": null, "spin_splitting_at_the_conduction_edge_in_r²SCAN_in_meV": 0, "linear_coefficient_of_the_conduction_edge's_spin_splitting_in_r²SCAN_in_eV_Å": 0, "share_of_Rashba's_pattern_in_the_conduction_edge's_spins_in_r²SCAN_in_%": 0, "share_of_the_conduction_edge's_spins_on_one_axis_in_r²SCAN_in_%": null, "overall_share_of_the_conduction_edge's_spins_on_one_axis_in_r²SCAN_in_%": null, "valley_splitting_of_the_valence_edge_in_r²SCAN_in_meV": 0}, "structure": {"cell": {"a": 8.221, "b": 10.265, "c": 4.734}, "sites": [["Cs", "4g", 0.1057, 0.3314, 0], ["Hg", "2b", 0, 0, 0.5], ["Se", "4h", 0.2282, 0.5933, 0.5]], "relaxed_in": "r²SCAN+rVV10", "starting_structure": "a measured one from the Crystallography Open Database"}, "notes_on_the_results": {"notes": ["Band gap with the coupling: 2.22 eV, indirect, from a point near k = (0.5, 0, 0.04) to Γ, against 2.31 eV without it. At the conduction edge's k-point the direct gap is only 87 meV wider. Here k is in the reciprocal axes of the conventional cell.", "Without the coupling, neither edge is a threefold level that lies clear of the other bands, so no split-off energy is given."]}, "run_times": {"this_calculation": ["r²SCAN single point, 2 runs (10 atoms): 19 s (45 k-points) and 20 s (96 k-points) on 4 vCPUs (AMD EPYC).", "r²SCAN single point with band energies (10 atoms, 45 k-points, bands at 54 k-points): 10 s on 16 vCPUs (AMD EPYC).", "r²SCAN single point with band energies, 2 runs (10 atoms, 45 k-points): 16 s (bands at 16 k-points) and 19 s (bands at 7 k-points) on 4 vCPUs (AMD EPYC).", "r²SCAN+SOC single point with band energies (10 atoms, 45 k-points, with a search for the band edges over many further k-points): 29 s on 16 vCPUs (AMD EPYC).", "Together these used 15 vCPU-minutes."]}}